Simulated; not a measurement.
{"formula": "CaCo3Rh3As4", "space_group": "P-6m2", "property": "relaxed structure and formation energy", "method": {"name": "r²SCAN", "program": "dft", "known_error": "On magnetic metals in our tests, it missed measured formation enthalpies by 0.08 eV per atom and volumes by 2% on average. Its competing phases and elements may have used any of our builds. Put on one zero, their energies agreed within 0.13 meV per atom in nine of ten, but about one magnetic run in fifty ended in another state."}, "notes": ["A learned potential took the relaxation's first steps, and DFT finished it. No distortion of lower symmetry was looked for, except any that an order of spins or orbitals brings, so the crystal may be unstable against one.", "The hull is built from a list of measured and predicted phases of these elements, in the same method. Most of those were relaxed by a learned potential and then loosely by DFT, which in a few left the potential's cell as it was.", "In our tests the cohesive energies of 22 transition metals missed by 0.4 eV per atom on average, and a compound carries its elements' errors in proportion.", "The states at the Fermi level are averaged over about 0.1 eV.", "A label such as As1 counts that element's sites, in the structure's order.", "Our list of phases has no other structure of this formula, so none was compared.", "r²SCAN puts the magnetic metals Cr, Fe and Co too low in energy beside many of their compounds, so one that has been made can seem unstable, most of all where that element is among its competing phases. In our tests, the formation energies of CoSb, Co₂P, Zr₂Co, HfCo₂, FeGe, FeSi and Cr₃Si lay about 0.1 to 0.2 eV per atom above measured ones, but those of Pt's alloys with Cr or Fe (CrPt₃, FePt, FePt₃ and Fe₃Pt) lay about as far below.", "r²SCAN can give a metal moments that are too large, or that the real one lacks, and can choose the wrong order."], "caution": "Some of these results are doubtful; see the notes after them.", "structure": {"cell": {"a": 7.167, "c": 3.648}, "sites": [["Ca", "1a", 0, 0, 0], ["Co", "3j", 0.5396, 0.4604, 0], ["Rh", "3k", 0.2009, 0.7991, 0.5], ["As", "1c", "1/3", "2/3", 0], ["As", "3k", 0.8088, 0.1912, 0.5]], "relaxed_in": "r²SCAN", "before_relaxation": {"source": "a calculated one from the Open Quantum Materials Database", "space_group": "P-6m2", "cell": {"a": 7.182, "c": 3.637}, "sites": [["Ca", "1a", 0, 0, 0], ["Co", "3j", 0.5406, 0.4594, 0], ["Rh", "3k", 0.1995, 0.8005, 0.5], ["As", "1c", "1/3", "2/3", 0], ["As", "3k", 0.8057, 0.1943, 0.5]]}}, "values": {"formation_energy_eV_per_atom": -0.472, "energy_above_hull_meV_per_atom": 83, "cohesive_energy_eV_per_atom": 4.48, "band_gap_eV": 0.0, "states_at_fermi_level_per_eV_per_atom": 0.46, "unenhanced_sommerfeld_coefficient_mJ_per_K2_per_mol_of_atoms": 1.09, "density_g_per_cm3": 8.44, "volume_Å3_per_atom": 14.75, "magnetic_order": "antiferromagnetic", "kind_of_order_is_decided_in_this_method": true, "net_moment_μB_per_formula_unit": 0.0, "dimensions_of_bonding": 3, "is_polar": false, "nearest_neighbours_Å": {"Rh–As": 2.44, "Co–As": 2.48, "Ca–As": 2.99}, "neighbours": {"Ca": "6 As at 2.99 Å and 6 Rh at 3.09 Å [CaAs₆ trigonal prism]", "Co": "5 As (4 at 2.48 and 1 at 2.56 Å), 2 Co at 2.73 Å and 4 Rh at 2.89 Å", "Rh": "4 As (2 at 2.44 and 2 at 2.46 Å), 2 Rh at 2.85 Å, 4 Co at 2.89 Å and 2 Ca at 3.09 Å [RhAs₄ tetrahedron, angles 96 to 115°]", "As1": "6 Rh at 2.46 Å and 3 Co at 2.56 Å", "As2": "2 Rh at 2.44 Å, 4 Co at 2.48 Å and 2 Ca at 2.99 Å"}, "shortest_distances_of_other_pairs_Å": {"Ca–Co": 3.62, "Ca–Ca": 3.65}, "lowest_mixture_of_other_formulas": [{"formula": "RhAs2", "space_group": "P2_1/c", "share_of_atoms": 0.317, "formation_energy_eV_per_atom": -0.568, "structure_is_from": "the Materials Project"}, {"formula": "Ca5Rh19As12", "space_group": "P-62m", "share_of_atoms": 0.317, "formation_energy_eV_per_atom": -0.804, "structure_is_by_analogy": true}, {"formula": "Co", "share_of_atoms": 0.273}, {"formula": "CaAs", "space_group": "P-62m", "share_of_atoms": 0.094, "formation_energy_eV_per_atom": -1.288, "structure_is_from": "the Materials Project"}], "energy_above_that_mixture_meV_per_atom": 83}, "notes_on_the_results": {"notes": ["Through its 6 As, Ca shares faces with 2 Ca, edges with 6 Co and 6 Rh, and corners with 12 Co. Through its 5 As, Co shares edges with 2 Ca, 4 Co and 4 Rh, and corners with 4 Ca, 6 Co (Co–As–Co 120 to 134°) and 6 Rh. Through its 4 As, Rh shares edges with 2 Ca, 4 Co and 2 Rh, and corners with 6 Co and 8 Rh (Rh–As–Rh 96 to 141°).", "The formation energy is relative to fcc Ca, ferromagnetic fcc Co (lower in r²SCAN than its usual form), fcc Rh and black As (not its usual form).", "In its magnetic order, a distortion strains the crystal by up to 0.2% and shifts atoms by up to 0.03 Å, which is averaged out in the structure that is given."]}, "run_times": {"relaxation_and_ground_state": ["The learned potential PET-OMat, first guess at the structure, which DFT may not use (11 atoms): 10 s on 4 vCPUs (AMD EPYC).", "r²SCAN single point, 5 runs (11 atoms): from 16 s (396 k-points, light settings) to 42 s (432 k-points, spin-polarised, light settings) on 4 vCPUs (Intel Xeon), summing to 2.4 min.", "r²SCAN single point, 13 runs (spin-polarised): from 16 s (11 atoms, 686 k-points) to 1.8 min (22 atoms, 384 k-points) on 16 vCPUs, summing to 10 min.", "r²SCAN relaxation, 4 runs (spin-polarised): from 19 s (11 atoms, 270 k-points, 6 steps) to 68 s (22 atoms, 135 k-points, 5 steps) on 16 vCPUs, summing to 2.9 min.", "r²SCAN single point with band energies (22 atoms, 384 k-points, bands at 220 k-points, spin-polarised): 3.1 min on 16 vCPUs (AMD EPYC).", "Together these used 4.4 vCPU-hours."]}}